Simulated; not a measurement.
{"formula": "SmPdSn", "space_group": "Pnma", "property": "surface energy and work function", "of": {"face": "(0 0 1)", "termination": "Sm, with PdSn at 0.95 Å beneath it as cut"}, "method": {"name": "r²SCAN on a slab", "program": "our DFT code", "known_error": "In our r²SCAN tests, work functions were 0.2 eV too low on average and up to 0.7 (37 faces of 16 crystals), and five elements' mean surface energies within 21% of measurement; compounds' are untested."}, "notes": ["The surface stress is rough: in our test on one face of a metal, it went from 0.8 to 1.9 N/m with the mesh and the thickness.", "The cut breaks 17.4 Sm–Pd (3.20 to 3.40 Å), 17.4 Sm–Sn (3.23 to 3.33 Å), 5.8 Pd–Sn (2.73 Å) and 5.8 Sm–Sm (3.76 Å) bonds per nm², for the two new faces together.", "The slab is bare and stoichiometric. A learned potential (PET-OMat) chose its cut and starting positions, from which r²SCAN relaxed it. A reconstruction may have been missed, and no other thickness was tried.", "The values leave out spin–orbit coupling.", "The remaining notes are on the crystal's structure and ground state.", "Sm is calculated as trivalent, with its 4f electrons held in the core, so their moment and levels are left out. Its PAW file is pslibrary's, regenerated with an added f projector that was set by agreement with VASP.", "The ground state's values with spin–orbit coupling are our DFT code's without it, plus the changes that VASP finds in r²SCAN, since our DFT code can't add it with our PAW files that hold 4f electrons in the core."], "caution": "The crystal's structure or ground state is in some doubt; see the notes after the results.", "values": {"surface_energy_J_per_m2": 1.4, "work_function_eV": 3.16, "tensile_surface_stress_averaged_over_directions_N_per_m": 1.5, "outer_atoms_move_out_from_slab_middle_A": {"Sm": -0.36}}, "structure": {"cell": {"a": 7.383, "b": 4.664, "c": 7.968}, "sites": [["Sm", "4c", -0.0108, 0.25, 0.2053], ["Pd", "4c", 0.2005, 0.25, 0.5838], ["Sn", "4c", 0.3077, 0.25, 0.9121]], "relaxed_in": "r²SCAN", "starting_structure": "a measured one from the Crystallography Open Database", "slab": {"atoms": 24, "thickness_A": 15.9, "surface_cell": {"a": 4.66, "b": 7.38, "gamma": 90.0}}}, "ground_state": {"method": "r²SCAN", "program": "our DFT code", "energy_above_hull_meV_per_atom": 0, "magnetic_order_without_4f_moments": "none"}, "notes_on_the_results": {"notes": ["Another cut of this face gives 1.36 J/m².", "The remaining notes are on the crystal's structure and ground state.", "Learned potentials relaxed some other structures of this formula and put them higher, and DFT didn't calculate them, so one may still be lower."]}, "run_times": {"this_property": ["The learned potential PET-OMat, first guess at the structure, which DFT may not use (12 atoms): 9 s on 4 vCPUs (AMD EPYC).", "The learned potential PET-OMat, screening and relaxations of candidate slabs, 3 runs (at most 112 atoms): from 50 s (1 face) to 2.9 min (13 faces) on 16 vCPUs, summing to 4.8 min.", "Our DFT code, r²SCAN relaxation in a fixed cell (24 atoms, 32 k-points, cell with vacuum, 6 steps): 92 s on 4 vCPUs (AMD EPYC).", "Our DFT code, r²SCAN relaxation in a fixed cell, 3 runs (24 atoms, 40 k-points, cell with vacuum): from 58 s (6 steps) to 62 s (5 steps) on 16 vCPUs (Intel Xeon), summing to 3.0 min.", "Our DFT code, r²SCAN single point, 3 runs: from 64 s (24 atoms, 60 k-points, cell with vacuum) to 2.0 min (12 atoms, 720 k-points) on 4 vCPUs (Intel Xeon 6975P-C), summing to 4.4 min.", "Our DFT code, r²SCAN single point, 4 runs: from 30 s (12 atoms, 864 k-points) to 88 s (24 atoms, 96 k-points, cell with vacuum) on 16 vCPUs (Intel Xeon), summing to 4.3 min.", "Together these used 3.6 vCPU-hours.", "These runs were for 4 cuts of its faces together."]}}